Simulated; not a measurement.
{"formula": "Cs2PbV2O7", "space_group": "R-3m", "property": "relaxed structure and formation energy", "method": {"name": "r²SCAN", "program": "dft", "known_error": "On oxides and halides in our tests, it missed measured formation enthalpies by 0.07 eV per atom and volumes by 1% on average. Its competing phases and elements may have used any of our builds. Put on one zero, their energies agreed within 0.13 meV per atom in nine of ten, but about one magnetic run in fifty ended in another state."}, "notes": ["A learned potential took the relaxation's first steps, and DFT finished it. No distortion of lower symmetry was looked for, except any that an order of spins or orbitals brings, so the crystal may be unstable against one.", "The values with spin–orbit coupling rest on a further run, with no atom moved. All the others leave it out. In our tests on four compounds of Pb, formation energies lay 0.12 eV per atom below measured enthalpies on average without the coupling, and 0.03 below with it.", "The hull is built from a list of measured and predicted phases of these elements, in the same method. Most of those were relaxed by a learned potential and then loosely by DFT, which in a few left the potential's cell as it was.", "In our tests the cohesive energies of 22 transition metals missed by 0.4 eV per atom on average, and a compound carries its elements' errors in proportion.", "Without spin–orbit coupling, which lowers free atoms of Tl, Pb, Bi and Po, the cohesive energy is too high.", "A label such as O1 counts that element's sites, in the structure's order.", "The formation energy is relative to bcc Cs, fcc Pb, bcc V and O₂ molecules.", "Our list of phases has no other structure of this formula, so none was compared.", "In a chromate or an alkali metal's vanadate, the gap in r²SCAN can be too wide, as four were by 15 to 23% in our tests."], "values": {"formation_energy_eV_per_atom": -2.333, "energy_above_hull_meV_per_atom": 27, "cohesive_energy_eV_per_atom": 5.12, "band_gap_eV": 3.48, "gap_is_direct": false, "least_direct_gap_eV": 3.53, "density_g_per_cm3": 4.32, "volume_Å3_per_atom": 22.01, "magnetic_order": "none", "formation_energy_with_spin_orbit_eV_per_atom": -2.304, "band_gap_with_spin_orbit_eV": 3.39, "least_direct_gap_with_spin_orbit_eV": 3.43, "dimensions_of_bonding": 3, "is_polar": false, "nearest_neighbours_Å": {"V–O": 1.69, "Pb–O": 2.52, "Cs–O": 3.23}, "neighbours": {"Cs": "9 O (6 at 3.23 and 3 at 3.53 Å) [3 more O at 4.18 Å]", "Pb": "6 O at 2.52 Å [PbO₆ octahedron]", "V": "4 O (3 at 1.69 and 1 at 1.79 Å) [VO₄ tetrahedron]", "O1": "2 V at 1.79 Å (180° apart)", "O2": "1 V at 1.69 Å, 1 Pb at 2.52 Å (V–O–Pb 166°) and 3 Cs (2 at 3.23 and 1 at 3.53 Å)"}, "shortest_distances_of_other_pairs_Å": {"V–V": 3.57, "Cs–V": 3.7}, "lowest_mixture_of_other_formulas": [{"formula": "CsPbVO4", "space_group": "Pnma", "share_of_atoms": 0.583, "formation_energy_eV_per_atom": -2.221, "structure_is_by_analogy": true}, {"formula": "CsVO3", "space_group": "Pbcm", "share_of_atoms": 0.417, "formation_energy_eV_per_atom": -2.556, "structure_is_from": "the Materials Project"}], "energy_above_that_mixture_meV_per_atom": 27}, "structure": {"cell": {"a": 6.395, "c": 22.367}, "sites": [["Cs", "6c", 0, 0, 0.2544], ["Pb", "3a", 0, 0, 0], ["V", "6c", 0, 0, 0.4201], ["O", "3b", 0, 0, 0.5], ["O", "18h", 0.1439, 0.8561, 0.6046]], "relaxed_in": "r²SCAN", "before_relaxation": {"source": "a calculated one from the Alexandria database", "space_group": "R-3m", "cell": {"a": 6.455, "c": 22.795}, "sites": [["Cs", "6c", 0, 0, 0.2519], ["Pb", "3a", 0, 0, 0], ["V", "6c", 0, 0, 0.4203], ["O", "3b", 0, 0, 0.5], ["O", "18h", 0.1458, 0.8542, 0.6041]]}}, "notes_on_the_results": {"notes": ["Through its 6 O, Pb shares corners with 6 V. Through its 4 O, V shares corners with 3 Pb and 1 V (V–O–V 180°). That count leaves out Cs.", "No moments survive from a start with parallel spins.", "The band gap is indirect, from a point near k = (0.32, 0.34, 0.16) to the zone-boundary point k = (0.5, 0, 0.5). The least direct gap lies at a point near k = (0.4, 0.2, 0.5). Here k is in the reciprocal axes of the conventional cell."]}, "run_times": {"relaxation_and_ground_state": ["The learned potential PET-OMat, first guess at the structure, which DFT may not use (12 atoms): 11 s on 4 vCPUs (AMD EPYC).", "r²SCAN single point, 3 runs (12 atoms): from 9 s (25 k-points) to 23 s (196 k-points) on 4 vCPUs (Intel Xeon), summing to 47 s.", "r²SCAN relaxation (12 atoms, 36 k-points, 6 steps): 18 s on 4 vCPUs (Intel Xeon).", "r²SCAN single point with band energies, 3 runs (12 atoms, 36 k-points): from 16 s (bands at 26 k-points) to 22 s (bands at 54 k-points) on 4 vCPUs (Intel Xeon), summing to 58 s.", "r²SCAN+SOC single point with band energies (12 atoms, 25 k-points, bands at 12 k-points): 8 s on 16 vCPUs (Intel Xeon).", "Together these used 11 vCPU-minutes."]}}